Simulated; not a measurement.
{"formula": "GdCoSi3", "space_group": "I4mm", "property": "surface energy and work function", "of": {"face": "(1 0 0)", "termination": "GdCoSi3, with GdCoSi3 at 2.03 Å beneath it as cut"}, "method": {"name": "r²SCAN on a slab", "program": "dft", "known_error": "In our r²SCAN tests on four faces of Fe and Ni, work functions were 0.25 to 1.0 eV too low, and Fe's mean surface energy matched measurement; other magnets' are untested."}, "notes": ["The slab was started in the crystal's magnetic order, and no other was tried at the face.", "The surface stress is rough: in our test on one face of a metal, it went from 0.8 to 1.9 N/m with the mesh and the thickness.", "The moments are sizes, for each element's outermost atoms, however deep those lie. Each is within a sphere whose radius is about 0.4 of its atom's shortest bond, so a change in that bond at the face changes the value by that alone.", "The cut breaks 20.8 Gd–Si (2.95 to 3.18 Å), 10.4 Gd–Co (3.23 Å), 5.2 Co–Si (2.24 Å) and 5.2 Si–Si (2.57 Å) bonds per nm², for the two new faces together.", "The slab is bare and stoichiometric. A learned potential (PET-OMat, with Tb for Gd) chose its cut and starting positions, from which r²SCAN relaxed it. A reconstruction may have been missed, and no other thickness was tried.", "The remaining notes are on the crystal's structure and ground state.", "r²SCAN can choose the wrong magnetic order in a metal."], "structure": {"cell": {"a": 4.053, "c": 9.51}, "sites": [["Gd", "2a", 0, 0, 0], ["Co", "2a", 0, 0, 0.3428], ["Si", "2a", 0, 0, 0.5749], ["Si", "4b", 0, 0.5, 0.2419]], "relaxed_in": "r²SCAN", "starting_structure": "a calculated one from the Materials Project", "slab": {"atoms": 30, "thickness_A": 12.2, "surface_cell": {"a": 4.05, "b": 9.51, "gamma": 90.0}}}, "values": {"surface_energy_J_per_m2": 1.36, "work_function_eV": 4.12, "tensile_surface_stress_averaged_over_directions_N_per_m": 2.2, "outer_atoms_move_out_from_slab_middle_A": {"Gd": -0.13, "Co": -0.1, "Si": {"least": -0.04, "greatest": 0.1}}, "moment_within_spheres_of_topmost_atoms_μB": {"Gd": 7.06}, "their_moment_within_spheres_in_the_crystal_μB": {"Gd": 7.02}}, "ground_state": {"method": "r²SCAN", "program": "dft", "energy_above_hull_meV_per_atom": 0, "magnetic_order": "antiferromagnetic"}, "run_times": {"this_property": ["The learned potential PET-OMat, first guess at the structure, which DFT may not use (10 atoms): 10 s on 4 vCPUs (AMD EPYC).", "The learned potential PET-OMat, screening and relaxations of candidate slabs, 3 runs (at most 96 atoms): from 37 s (1 face) to 3.3 min (12 faces) on 16 vCPUs (AMD EPYC), summing to 5.0 min.", "r²SCAN relaxation in a fixed cell, 4 runs (spin-polarised, cell with vacuum): from 54 s (30 atoms, 36 k-points, 5 steps) to 6.2 min (60 atoms, 20 k-points, 5 steps) on 16 vCPUs (AMD EPYC), summing to 10 min.", "r²SCAN single point, 8 runs (spin-polarised): from 15 s (10 atoms, 1,372 k-points) to 5.6 min (60 atoms, 42 k-points, cell with vacuum) on 16 vCPUs (AMD EPYC), summing to 12 min.", "Together these used 7.4 vCPU-hours.", "These runs were for 4 cuts of its faces together."]}}